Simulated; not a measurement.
{"material": "amorphous La₀.₇Nb₀.₃O₁.₈ on GaN", "family": "amorphous insulators on GaN and silicon carbide", "design": {"channel": "GaN", "host": "La", "guest": "Nb", "share": 0.3, "nitrogen": 0}, "what": "one periodic stack of amorphous La₀.₇Nb₀.₃O₁.₈ and GaN(0001), with two interfaces", "formula": "Ga120La25Nb11H18N120O74", "method": "Quenched from the melt with the learned potential PET-MAD, and partly relaxed in r²SCAN with the channel's inner planes held. The barriers use this stack's line-up, HSE06 edges for the channel, and dielectric-dependent PBE0 edges for the vibrating glass. The channel is two mirrored halves, whose backs are capped with hydrogen and face each other across a gap.", "check_against_measurements": {"summary": "Barriers for holes were compared with 18 photoemission values from three groups, mostly of simple oxides on GaN. A change of insulator within one group's values was 0.63 eV off, against 1.03 eV for predicting no change, but among the metal oxides alone it was hardly better than predicting no change. Barriers for electrons failed the same check (1.6 eV off, no better than no change), and oxynitrides, the interface's own dipole and the other properties are unchecked.", "properties": {"barrier for holes": {"bar": "missed, with an error in a change of 0.63 eV, where 0.5 was allowed and predicting no change gives 1.03", "least_change_taken_as_resolved": "0.65 eV"}}, "failed": {"barrier for electrons": "an error in a change of 1.63 eV, against a bar of 0.50 and 1.60 for predicting no change"}}, "known_limit": "Against 12 measured cases on GaN and SiC, ten of this method's conduction edges were within about 0.8 eV, as often high as low. MgO's was about 3 eV too low, and that of an oxide of Al and Ti 1.5 eV too high. So a change in the barrier for electrons between insulators was no better than predicting none.", "caveats": ["By our own rule, a cell is partly crystallised if its cations' strongest Bragg peak is over half a perfect crystal's. Glassy ones have 0.15 to 0.4 of it, and some lie between.", "The hybrid's gaps of these glasses can miss those of real films by about 2 eV either way. Silica's is 9.9 eV against a measured 8.9 (Afanas'ev and Stesmans, 2000), and MgO's barriers on GaN are 2.3 eV for holes and 0.1 for electrons, against a measured 1.2 and 2.8 (Supardan and colleagues, 2019)."], "against_photoemission": "This very pair wasn't compared. In the check's La₂O₃ on GaN, the barrier for holes is 0.97 eV below one group's measured value. This design may miss by another amount.", "quench_ps": 13.8, "partly_crystallised": false, "strongest_bragg_peak_of_the_cations": 0.258, "barriers_ev": {"electrons": 1.333, "holes": 0.891}, "r2scan_gap_at_one_k_point_ev": 2.392, "largest_force_left_ev_angstrom": 0.229, "structure_from_learned_potential": {"lattice_angstrom": [[9.567, 5.524, 0.0], [-9.567, 5.524, 0.0], [0.0, 0.0, 46.845]], "sites_fractional": [["Ga", 0.9971, 0.4935, 0.5954], ["Ga", 0.1698, 0.8389, 0.5944], ["Ga", 0.0029, 0.9967, 0.5953], ["Ga", 0.1597, 0.3295, 0.5989], ["Ga", 0.3259, 0.6646, 0.6002], ["Ga", 0.3374, 0.17, 0.5986], ["Ga", 0.4992, 0.5014, 0.6015], ["Ga", 0.6613, 0.8278, 0.5991], ["Ga", 0.5021, 0.999, 0.6024], ["Ga", 0.6658, 0.3315, 0.6009], ["Ga", 0.8394, 0.6662, 0.5987], ["Ga", 0.8318, 0.1673, 0.5982], ["N", 0.1633, 0.6663, 0.5845], ["N", 0.3416, 0.0062, 0.5852], ["N", 0.1695, 0.1676, 0.5851], ["N", 0.3305, 0.4986, 0.5871], ["N", 0.4955, 0.8307, 0.5861], ["N", 0.5012, 0.3367, 0.5865], ["N", 0.6678, 0.6639, 0.5864], ["N", 0.8322, 0.9975, 0.5863], ["N", 0.6641, 0.165, 0.5862], ["N", 0.83, 0.4954, 0.5849], ["N", 0.9993, 0.8305, 0.5828], ["N", 0.9977, 0.3276, 0.5832], ["Ga", 0.1669, 0.6663, 0.5429], ["Ga", 0.3363, 0.0021, 0.5433], ["Ga", 0.168, 0.1676, 0.5432], ["Ga", 0.3336, 0.5002, 0.5444], ["Ga", 0.4991, 0.8335, 0.5442], ["Ga", 0.5009, 0.3345, 0.5442], ["Ga", 0.6666, 0.6659, 0.5441], ["Ga", 0.8324, 0.9996, 0.5436], ["Ga", 0.6656, 0.1664, 0.5442], ["Ga", 0.832, 0.4989, 0.5434], ["Ga", 0.9991, 0.8321, 0.542], ["Ga", 0.9997, 0.332, 0.5424], ["N", 0.0, 0.5, 0.5298], ["N", 0.1667, 0.8333, 0.5298], ["N", 0.0, 0.0, 0.5298], ["N", 0.1667, 0.3333, 0.5298], ["N", 0.3333, 0.6667, 0.5298], ["N", 0.3333, 0.1667, 0.5298], ["N", 0.5, 0.5, 0.5298], ["N", 0.6667, 0.8333, 0.5298], ["N", 0.5, 0.0, 0.5298], ["N", 0.6667, 0.3333, 0.5298], ["N", 0.8333, 0.6667, 0.5298], ["N", 0.8333, 0.1667, 0.5298], ["Ga", 0.0, 0.5, 0.4881], ["Ga", 0.1667, 0.8333, 0.4881], ["Ga", 0.0, 0.0, 0.4881], ["Ga", 0.1667, 0.3333, 0.4881], ["Ga", 0.3333, 0.6667, 0.4881], ["Ga", 0.3333, 0.1667, 0.4881], ["Ga", 0.5, 0.5, 0.4881], ["Ga", 0.6667, 0.8333, 0.4881], ["Ga", 0.5, 0.0, 0.4881], ["Ga", 0.6667, 0.3333, 0.4881], ["Ga", 0.8333, 0.6667, 0.4881], ["Ga", 0.8333, 0.1667, 0.4881], ["N", 0.1667, 0.6667, 0.4744], ["N", 0.3333, 1.0, 0.4744], ["N", 0.1667, 0.1667, 0.4744], ["N", 0.3333, 0.5, 0.4744], ["N", 0.5, 0.8333, 0.4744], ["N", 0.5, 0.3333, 0.4744], ["N", 0.6667, 0.6667, 0.4744], ["N", 0.8333, 1.0, 0.4744], ["N", 0.6667, 0.1667, 0.4744], ["N", 0.8333, 0.5, 0.4744], ["N", 0.0, 0.8333, 0.4744], ["N", 1.0, 0.3333, 0.4744], ["Ga", 0.1667, 0.6667, 0.4326], ["Ga", 0.3333, 1.0, 0.4326], ["Ga", 0.1667, 0.1667, 0.4326], ["Ga", 0.3333, 0.5, 0.4326], ["Ga", 0.5, 0.8333, 0.4326], ["Ga", 0.5, 0.3333, 0.4326], ["Ga", 0.6667, 0.6667, 0.4326], ["Ga", 0.8333, 1.0, 0.4326], ["Ga", 0.6667, 0.1667, 0.4326], ["Ga", 0.8333, 0.5, 0.4326], ["Ga", 0.0, 0.8333, 0.4326], ["Ga", 1.0, 0.3333, 0.4326], ["N", 0.0, 0.5, 0.419], ["N", 0.1667, 0.8333, 0.419], ["N", 0.0, 0.0, 0.419], ["N", 0.1667, 0.3333, 0.419], ["N", 0.3333, 0.6667, 0.419], ["N", 0.3333, 0.1667, 0.419], ["N", 0.5, 0.5, 0.419], ["N", 0.6667, 0.8333, 0.419], ["N", 0.5, 0.0, 0.419], ["N", 0.6667, 0.3333, 0.419], ["N", 0.8333, 0.6667, 0.419], ["N", 0.8333, 0.1667, 0.419], ["Ga", 0.0, 0.5, 0.3772], ["Ga", 0.1667, 0.8333, 0.3772], ["Ga", 0.0, 0.0, 0.3772], ["Ga", 0.1667, 0.3333, 0.3772], ["Ga", 0.3333, 0.6667, 0.3772], ["Ga", 0.3333, 0.1667, 0.3772], ["Ga", 0.5, 0.5, 0.3772], ["Ga", 0.6667, 0.8333, 0.3772], ["Ga", 0.5, 0.0, 0.3772], ["Ga", 0.6667, 0.3333, 0.3772], ["Ga", 0.8333, 0.6667, 0.3772], ["Ga", 0.8333, 0.1667, 0.3772], ["N", 0.1667, 0.6667, 0.3635], ["N", 0.3333, 1.0, 0.3635], ["N", 0.1667, 0.1667, 0.3635], ["N", 0.3333, 0.5, 0.3635], ["N", 0.5, 0.8333, 0.3635], ["N", 0.5, 0.3333, 0.3635], ["N", 0.6667, 0.6667, 0.3635], ["N", 0.8333, 1.0, 0.3635], ["N", 0.6667, 0.1667, 0.3635], ["N", 0.8333, 0.5, 0.3635], ["N", 0.0, 0.8333, 0.3635], ["N", 1.0, 0.3333, 0.3635], ["H", 0.3333, 1.0, 0.3417], ["H", 0.1667, 0.1667, 0.3417], ["H", 0.3333, 0.5, 0.3417], ["H", 0.5, 0.8333, 0.3417], ["H", 0.6667, 0.6667, 0.3417], ["H", 0.6667, 0.1667, 0.3417], ["H", 0.8333, 0.5, 0.3417], ["H", 0.0, 0.8333, 0.3417], ["H", 1.0, 0.3333, 0.3417], ["Ga", 0.9945, 0.4988, 1.0], ["Ga", 0.1631, 0.8318, 0.9983], ["Ga", 0.9952, 0.9965, 0.9956], ["Ga", 0.166, 0.3333, 0.9992], ["Ga", 0.3317, 0.6637, 0.0011], ["Ga", 0.3363, 0.1607, 0.9994], ["Ga", 0.5005, 0.4987, 0.0013], ["Ga", 0.6634, 0.8251, 0.0016], ["Ga", 0.5045, 0.9983, 0.9969], ["Ga", 0.6652, 0.3294, 0.0115], ["Ga", 0.8331, 0.6684, 0.0019], ["Ga", 0.8405, 0.1713, 0.0003], ["N", 0.1644, 0.6648, 0.0126], ["N", 0.336, 0.9945, 0.0127], ["N", 0.1655, 0.1628, 0.0112], ["N", 0.3333, 0.498, 0.0139], ["N", 0.4987, 0.8311, 0.0135], ["N", 0.4979, 0.3317, 0.0151], ["N", 0.6645, 0.6623, 0.0154], ["N", 0.8306, 0.997, 0.0127], ["N", 0.6679, 0.1627, 0.0139], ["N", 0.8314, 0.4996, 0.0159], ["N", 0.0005, 0.8361, 0.0134], ["N", 0.0035, 0.3371, 0.0144], ["Ga", 0.1666, 0.6672, 0.0549], ["Ga", 0.3337, 0.9987, 0.0545], ["Ga", 0.1655, 0.1654, 0.054], ["Ga", 0.3327, 0.4995, 0.0556], ["Ga", 0.4998, 0.8332, 0.0553], ["Ga", 0.4967, 0.3332, 0.0571], ["Ga", 0.6665, 0.6662, 0.0563], ["Ga", 0.8342, 0.9993, 0.0548], ["Ga", 0.6666, 0.1621, 0.0565], ["Ga", 0.8361, 0.5029, 0.0573], ["Ga", 0.0013, 0.8354, 0.0549], ["Ga", 0.0011, 0.3342, 0.0555], ["N", 0.0, 0.5, 0.0691], ["N", 0.1667, 0.8333, 0.0691], ["N", 0.0, 0.0, 0.0691], ["N", 0.1667, 0.3333, 0.0691], ["N", 0.3333, 0.6667, 0.0691], ["N", 0.3333, 0.1667, 0.0691], ["N", 0.5, 0.5, 0.0691], ["N", 0.6667, 0.8333, 0.0691], ["N", 0.5, 0.0, 0.0691], ["N", 0.6667, 0.3333, 0.0691], ["N", 0.8333, 0.6667, 0.0691], ["N", 0.8333, 0.1667, 0.0691], ["Ga", 0.0, 0.5, 0.1109], ["Ga", 0.1667, 0.8333, 0.1109], ["Ga", 0.0, 0.0, 0.1109], ["Ga", 0.1667, 0.3333, 0.1109], ["Ga", 0.3333, 0.6667, 0.1109], ["Ga", 0.3333, 0.1667, 0.1109], ["Ga", 0.5, 0.5, 0.1109], ["Ga", 0.6667, 0.8333, 0.1109], ["Ga", 0.5, 0.0, 0.1109], ["Ga", 0.6667, 0.3333, 0.1109], ["Ga", 0.8333, 0.6667, 0.1109], ["Ga", 0.8333, 0.1667, 0.1109], ["N", 0.1667, 0.6667, 0.1245], ["N", 0.3333, 1.0, 0.1245], ["N", 0.1667, 0.1667, 0.1245], ["N", 0.3333, 0.5, 0.1245], ["N", 0.5, 0.8333, 0.1245], ["N", 0.5, 0.3333, 0.1245], ["N", 0.6667, 0.6667, 0.1245], ["N", 0.8333, 1.0, 0.1245], ["N", 0.6667, 0.1667, 0.1245], ["N", 0.8333, 0.5, 0.1245], ["N", 0.0, 0.8333, 0.1245], ["N", 1.0, 0.3333, 0.1245], ["Ga", 0.1667, 0.6667, 0.1663], ["Ga", 0.3333, 1.0, 0.1663], ["Ga", 0.1667, 0.1667, 0.1663], ["Ga", 0.3333, 0.5, 0.1663], ["Ga", 0.5, 0.8333, 0.1663], ["Ga", 0.5, 0.3333, 0.1663], ["Ga", 0.6667, 0.6667, 0.1663], ["Ga", 0.8333, 1.0, 0.1663], ["Ga", 0.6667, 0.1667, 0.1663], ["Ga", 0.8333, 0.5, 0.1663], ["Ga", 0.0, 0.8333, 0.1663], ["Ga", 1.0, 0.3333, 0.1663], ["N", 0.0, 0.5, 0.18], ["N", 0.1667, 0.8333, 0.18], ["N", 0.0, 0.0, 0.18], ["N", 0.1667, 0.3333, 0.18], ["N", 0.3333, 0.6667, 0.18], ["N", 0.3333, 0.1667, 0.18], ["N", 0.5, 0.5, 0.18], ["N", 0.6667, 0.8333, 0.18], ["N", 0.5, 0.0, 0.18], ["N", 0.6667, 0.3333, 0.18], ["N", 0.8333, 0.6667, 0.18], ["N", 0.8333, 0.1667, 0.18], ["Ga", 0.0, 0.5, 0.2218], ["Ga", 0.1667, 0.8333, 0.2218], ["Ga", 0.0, 0.0, 0.2218], ["Ga", 0.1667, 0.3333, 0.2218], ["Ga", 0.3333, 0.6667, 0.2218], ["Ga", 0.3333, 0.1667, 0.2218], ["Ga", 0.5, 0.5, 0.2218], ["Ga", 0.6667, 0.8333, 0.2218], ["Ga", 0.5, 0.0, 0.2218], ["Ga", 0.6667, 0.3333, 0.2218], ["Ga", 0.8333, 0.6667, 0.2218], ["Ga", 0.8333, 0.1667, 0.2218], ["N", 0.1667, 0.6667, 0.2354], ["N", 0.3333, 1.0, 0.2354], ["N", 0.1667, 0.1667, 0.2354], ["N", 0.3333, 0.5, 0.2354], ["N", 0.5, 0.8333, 0.2354], ["N", 0.5, 0.3333, 0.2354], ["N", 0.6667, 0.6667, 0.2354], ["N", 0.8333, 1.0, 0.2354], ["N", 0.6667, 0.1667, 0.2354], ["N", 0.8333, 0.5, 0.2354], ["N", 0.0, 0.8333, 0.2354], ["N", 1.0, 0.3333, 0.2354], ["H", 0.3333, 1.0, 0.2572], ["H", 0.1667, 0.1667, 0.2572], ["H", 0.3333, 0.5, 0.2572], ["H", 0.5, 0.8333, 0.2572], ["H", 0.6667, 0.6667, 0.2572], ["H", 0.6667, 0.1667, 0.2572], ["H", 0.8333, 0.5, 0.2572], ["H", 0.0, 0.8333, 0.2572], ["H", 1.0, 0.3333, 0.2572], ["O", 0.7549, 0.5668, 0.9097], ["O", 0.4674, 0.988, 0.8877], ["La", 0.3023, 0.3604, 0.6704], ["O", 0.8688, 0.8824, 0.8808], ["Nb", 0.2708, 0.2766, 0.8057], ["O", 0.3591, 0.4747, 0.8008], ["O", 0.5172, 0.2664, 0.9048], ["O", 0.318, 0.0589, 0.74], ["O", 0.1668, 0.1748, 0.7749], ["O", 0.1773, 0.3528, 0.9599], ["Nb", 0.4151, 0.2515, 0.7351], ["La", 0.9096, 0.5199, 0.8149], ["O", 0.7864, 0.9768, 0.8254], ["O", 0.5002, 0.4941, 0.961], ["La", 0.1577, 0.7183, 0.8654], ["O", 0.6741, 0.2646, 0.8584], ["O", 0.0054, 0.3425, 0.7498], ["Nb", 0.299, 0.8677, 0.725], ["O", 0.8726, 0.6629, 0.6374], ["La", 0.5499, 0.1898, 0.8113], ["O", 0.5393, 0.7932, 0.9129], ["O", 0.3826, 0.3413, 0.8527], ["La", 0.0091, 0.5343, 0.7263], ["O", 0.8576, 0.4532, 0.7677], ["O", 0.2971, 0.668, 0.6393], ["O", 0.6577, 0.3323, 0.6405], ["La", 0.1984, 0.0989, 0.8668], ["O", 0.8694, 0.7303, 0.803], ["O", 0.042, 0.4568, 0.8512], ["La", 0.6234, 0.5816, 0.791], ["O", 0.4702, 0.963, 0.7024], ["La", 0.0858, 0.6753, 0.6599], ["Nb", 0.6181, 0.1733, 0.8928], ["O", 0.1379, 0.2485, 0.894], ["La", 0.5891, 0.858, 0.8628], ["O", 0.8142, 0.2617, 0.8079], ["O", 0.3861, 0.1806, 0.9621], ["O", 0.6603, 0.6863, 0.8435], ["La", 0.6979, 0.427, 0.9456], ["O", 0.1089, 0.7689, 0.7447], ["Nb", 0.4854, 0.6465, 0.9396], ["O", 0.7108, 0.6205, 0.7444], ["La", 0.6977, 0.5236, 0.6659], ["O", 0.1677, 0.9016, 0.8959], ["O", 0.33, 0.1745, 0.6409], ["La", 0.6376, 0.1774, 0.6786], ["O", 0.7404, 0.7991, 0.6968], ["O", 0.1845, 0.8725, 0.6334], ["O", 0.0082, 0.4695, 0.6341], ["La", 0.9555, 0.7973, 0.9283], ["O", 0.7639, 0.279, 0.9193], ["O", 0.9622, 0.9213, 0.743], ["O", 0.1165, 0.1107, 0.6832], ["Nb", 0.8677, 0.7973, 0.8457], ["La", 0.9061, 0.2122, 0.8478], ["La", 0.4689, 0.7991, 0.6681], ["O", 0.8188, 0.6496, 0.9638], ["O", 0.9489, 0.487, 0.9621], ["La", 0.6161, 0.4686, 0.8694], ["O", 0.8694, 0.1904, 0.9621], ["O", 0.8773, 0.1649, 0.6902], ["O", 0.6651, 0.436, 0.82], ["Nb", 0.9799, 0.33, 0.6635], ["O", 0.4962, 0.5012, 0.6418], ["O", 0.153, 0.8295, 0.9592], ["La", 0.2644, 0.4619, 0.8669], ["O", 0.7301, 0.2532, 0.728], ["Nb", 0.8096, 0.2581, 0.7621], ["O", 0.1287, 0.4048, 0.69], ["La", 0.0267, 0.3964, 0.9311], ["O", 0.9638, 0.9783, 0.9563], ["O", 0.59, 0.7871, 0.7827], ["O", 0.6452, 0.7839, 0.9619], ["Nb", 0.1814, 0.0162, 0.6583], ["La", 0.3305, 0.8582, 0.9304], ["O", 0.0491, 0.943, 0.8341], ["O", 0.4846, 0.3254, 0.7716], ["O", 0.6524, 0.8237, 0.6385], ["La", 0.7559, 0.0026, 0.9362], ["O", 0.3471, 0.6615, 0.9598], ["La", 0.8506, 0.9823, 0.661], ["O", 0.4233, 0.5105, 0.9086], ["O", 0.6185, 0.0984, 0.7743], ["O", 0.537, 0.9903, 0.9584], ["O", 0.5145, 0.996, 0.6421], ["O", 0.1491, 0.7301, 0.8114], ["Nb", 0.6836, 0.9736, 0.7923], ["O", 0.8349, 0.1736, 0.6382], ["O", 0.5301, 0.946, 0.8192], ["O", 0.1294, 0.2441, 0.8315], ["La", 0.3422, 0.7085, 0.7988], ["O", 0.7426, 0.0798, 0.8852], ["O", 0.1965, 0.9131, 0.6878], ["Nb", 0.8424, 0.7596, 0.7228], ["O", 0.2372, 0.7002, 0.7026], ["O", 0.8352, 0.0828, 0.7659], ["La", 0.3022, 0.2788, 0.9337], ["O", 0.1864, 0.6166, 0.905], ["O", 0.0202, 0.9772, 0.6348], ["La", 0.0398, 0.169, 0.7308], ["O", 0.1262, 0.3064, 0.6384], ["O", 0.9041, 0.6576, 0.8579], ["O", 0.3553, 0.693, 0.849], ["O", 0.3114, 0.1288, 0.8163], ["O", 0.2969, 0.3136, 0.7238], ["O", 0.372, 0.8328, 0.7568], ["La", 0.0991, 0.9028, 0.7847], ["O", 0.889, 0.4207, 0.6818], ["O", 0.5234, 0.3061, 0.7015], ["O", 0.9077, 0.6661, 0.6993]]}, "structure_after_r2scan": {"lattice_angstrom": [[9.567, 5.524, 0.0], [-9.567, 5.524, 0.0], [0.0, 0.0, 46.845]], "sites_fractional": [["Ga", 0.998, 0.4941, 0.5954], ["Ga", 0.1707, 0.8404, 0.5948], ["Ga", 0.0029, 0.9989, 0.5953], ["Ga", 0.1614, 0.3309, 0.5987], ["Ga", 0.3269, 0.6663, 0.5998], ["Ga", 0.338, 0.1713, 0.5986], ["Ga", 0.4998, 0.5031, 0.6017], ["Ga", 0.662, 0.8299, 0.6001], ["Ga", 0.5032, 0.0027, 0.6019], ["Ga", 0.6673, 0.3361, 0.6015], ["Ga", 0.84, 0.6675, 0.5983], ["Ga", 0.8321, 0.1683, 0.5988], ["N", 0.1639, 0.668, 0.5843], ["N", 0.3418, 0.0076, 0.5849], ["N", 0.1701, 0.1685, 0.5848], ["N", 0.3314, 0.5003, 0.5867], ["N", 0.4972, 0.8333, 0.5862], ["N", 0.5018, 0.3384, 0.5863], ["N", 0.6685, 0.6664, 0.5865], ["N", 0.832, 0.9985, 0.5862], ["N", 0.6659, 0.1688, 0.5862], ["N", 0.8316, 0.4973, 0.5847], ["N", 0.0007, 0.8332, 0.5829], ["N", 0.9981, 0.3278, 0.5832], ["Ga", 0.1669, 0.6667, 0.5429], ["Ga", 0.3363, 0.0023, 0.5434], ["Ga", 0.168, 0.1678, 0.5432], ["Ga", 0.3337, 0.5003, 0.5444], ["Ga", 0.4995, 0.8339, 0.5444], ["Ga", 0.501, 0.3348, 0.5444], ["Ga", 0.6665, 0.6664, 0.5444], ["Ga", 0.8322, 0.9997, 0.5439], ["Ga", 0.666, 0.1672, 0.5444], ["Ga", 0.832, 0.499, 0.5435], ["Ga", 0.9993, 0.8324, 0.5422], ["Ga", 0.9997, 0.3318, 0.5426], ["N", 0.0, 0.5, 0.5298], ["N", 0.1667, 0.8333, 0.5298], ["N", 0.0, 0.0, 0.5298], ["N", 0.1667, 0.3333, 0.5298], ["N", 0.3333, 0.6667, 0.5298], ["N", 0.3333, 0.1667, 0.5298], ["N", 0.5, 0.5, 0.5298], ["N", 0.6667, 0.8333, 0.5298], ["N", 0.5, 0.0, 0.5298], ["N", 0.6667, 0.3333, 0.5298], ["N", 0.8333, 0.6667, 0.5298], ["N", 0.8333, 0.1667, 0.5298], ["Ga", 0.0, 0.5, 0.4881], ["Ga", 0.1667, 0.8333, 0.4881], ["Ga", 0.0, 0.0, 0.4881], ["Ga", 0.1667, 0.3333, 0.4881], ["Ga", 0.3333, 0.6667, 0.4881], ["Ga", 0.3333, 0.1667, 0.4881], ["Ga", 0.5, 0.5, 0.4881], ["Ga", 0.6667, 0.8333, 0.4881], ["Ga", 0.5, 0.0, 0.4881], ["Ga", 0.6667, 0.3333, 0.4881], ["Ga", 0.8333, 0.6667, 0.4881], ["Ga", 0.8333, 0.1667, 0.4881], ["N", 0.1667, 0.6667, 0.4744], ["N", 0.3333, 1.0, 0.4744], ["N", 0.1667, 0.1667, 0.4744], ["N", 0.3333, 0.5, 0.4744], ["N", 0.5, 0.8333, 0.4744], ["N", 0.5, 0.3333, 0.4744], ["N", 0.6667, 0.6667, 0.4744], ["N", 0.8333, 1.0, 0.4744], ["N", 0.6667, 0.1667, 0.4744], ["N", 0.8333, 0.5, 0.4744], ["N", 0.0, 0.8333, 0.4744], ["N", 1.0, 0.3333, 0.4744], ["Ga", 0.1667, 0.6667, 0.4326], ["Ga", 0.3333, 1.0, 0.4326], ["Ga", 0.1667, 0.1667, 0.4326], ["Ga", 0.3333, 0.5, 0.4326], ["Ga", 0.5, 0.8333, 0.4326], ["Ga", 0.5, 0.3333, 0.4326], ["Ga", 0.6667, 0.6667, 0.4326], ["Ga", 0.8333, 1.0, 0.4326], ["Ga", 0.6667, 0.1667, 0.4326], ["Ga", 0.8333, 0.5, 0.4326], ["Ga", 0.0, 0.8333, 0.4326], ["Ga", 1.0, 0.3333, 0.4326], ["N", 0.0, 0.5, 0.419], ["N", 0.1667, 0.8333, 0.419], ["N", 0.0, 0.0, 0.419], ["N", 0.1667, 0.3333, 0.419], ["N", 0.3333, 0.6667, 0.419], ["N", 0.3333, 0.1667, 0.419], ["N", 0.5, 0.5, 0.419], ["N", 0.6667, 0.8333, 0.419], ["N", 0.5, 0.0, 0.419], ["N", 0.6667, 0.3333, 0.419], ["N", 0.8333, 0.6667, 0.419], ["N", 0.8333, 0.1667, 0.419], ["Ga", 0.0, 0.5, 0.3772], ["Ga", 0.1667, 0.8333, 0.3772], ["Ga", 0.0, 0.0, 0.3772], ["Ga", 0.1667, 0.3333, 0.3772], ["Ga", 0.3333, 0.6667, 0.3772], ["Ga", 0.3333, 0.1667, 0.3772], ["Ga", 0.5, 0.5, 0.3772], ["Ga", 0.6667, 0.8333, 0.3772], ["Ga", 0.5, 0.0, 0.3772], ["Ga", 0.6667, 0.3333, 0.3772], ["Ga", 0.8333, 0.6667, 0.3772], ["Ga", 0.8333, 0.1667, 0.3772], ["N", 0.1667, 0.6667, 0.3635], ["N", 0.3333, 1.0, 0.3635], ["N", 0.1667, 0.1667, 0.3635], ["N", 0.3333, 0.5, 0.3635], ["N", 0.5, 0.8333, 0.3635], ["N", 0.5, 0.3333, 0.3635], ["N", 0.6667, 0.6667, 0.3635], ["N", 0.8333, 1.0, 0.3635], ["N", 0.6667, 0.1667, 0.3635], ["N", 0.8333, 0.5, 0.3635], ["N", 0.0, 0.8333, 0.3635], ["N", 1.0, 0.3333, 0.3635], ["H", 0.3333, 1.0, 0.3417], ["H", 0.1667, 0.1667, 0.3417], ["H", 0.3333, 0.5, 0.3417], ["H", 0.5, 0.8333, 0.3417], ["H", 0.6667, 0.6667, 0.3417], ["H", 0.6667, 0.1667, 0.3417], ["H", 0.8333, 0.5, 0.3417], ["H", 0.0, 0.8333, 0.3417], ["H", 1.0, 0.3333, 0.3417], ["Ga", 0.9957, 0.5001, 0.9995], ["Ga", 0.1637, 0.8334, 0.9981], ["Ga", 0.9955, 0.9983, 0.9955], ["Ga", 0.1672, 0.3343, 0.999], ["Ga", 0.3329, 0.6651, 0.0006], ["Ga", 0.3356, 0.1617, 0.999], ["Ga", 0.5013, 0.5007, 0.0009], ["Ga", 0.6648, 0.8272, 0.001], ["Ga", 0.5046, 0.9991, 0.997], ["Ga", 0.6657, 0.3308, 0.011], ["Ga", 0.8345, 0.6701, 0.0018], ["Ga", 0.8411, 0.1727, 0.0003], ["N", 0.1657, 0.6663, 0.0126], ["N", 0.3368, 0.9963, 0.0127], ["N", 0.1657, 0.1639, 0.0116], ["N", 0.3344, 0.4998, 0.0139], ["N", 0.4997, 0.8319, 0.0135], ["N", 0.4984, 0.3331, 0.0148], ["N", 0.6655, 0.6643, 0.0152], ["N", 0.8313, 0.9986, 0.0128], ["N", 0.6683, 0.1642, 0.0139], ["N", 0.8323, 0.5008, 0.0157], ["N", 0.0016, 0.8379, 0.0135], ["N", 0.0045, 0.3385, 0.0143], ["Ga", 0.1668, 0.6673, 0.0546], ["Ga", 0.3338, 0.9989, 0.0543], ["Ga", 0.1653, 0.1654, 0.0539], ["Ga", 0.3327, 0.4999, 0.0553], ["Ga", 0.4999, 0.8332, 0.055], ["Ga", 0.4966, 0.3333, 0.0567], ["Ga", 0.6664, 0.6665, 0.056], ["Ga", 0.834, 0.9993, 0.0546], ["Ga", 0.6665, 0.1624, 0.0562], ["Ga", 0.8362, 0.5029, 0.057], ["Ga", 0.0015, 0.8358, 0.0548], ["Ga", 0.0013, 0.3345, 0.0553], ["N", 0.0, 0.5, 0.0691], ["N", 0.1667, 0.8333, 0.0691], ["N", 0.0, 0.0, 0.0691], ["N", 0.1667, 0.3333, 0.0691], ["N", 0.3333, 0.6667, 0.0691], ["N", 0.3333, 0.1667, 0.0691], ["N", 0.5, 0.5, 0.0691], ["N", 0.6667, 0.8333, 0.0691], ["N", 0.5, 0.0, 0.0691], ["N", 0.6667, 0.3333, 0.0691], ["N", 0.8333, 0.6667, 0.0691], ["N", 0.8333, 0.1667, 0.0691], ["Ga", 0.0, 0.5, 0.1109], ["Ga", 0.1667, 0.8333, 0.1109], ["Ga", 0.0, 0.0, 0.1109], ["Ga", 0.1667, 0.3333, 0.1109], ["Ga", 0.3333, 0.6667, 0.1109], ["Ga", 0.3333, 0.1667, 0.1109], ["Ga", 0.5, 0.5, 0.1109], ["Ga", 0.6667, 0.8333, 0.1109], ["Ga", 0.5, 0.0, 0.1109], ["Ga", 0.6667, 0.3333, 0.1109], ["Ga", 0.8333, 0.6667, 0.1109], ["Ga", 0.8333, 0.1667, 0.1109], ["N", 0.1667, 0.6667, 0.1245], ["N", 0.3333, 1.0, 0.1245], ["N", 0.1667, 0.1667, 0.1245], ["N", 0.3333, 0.5, 0.1245], ["N", 0.5, 0.8333, 0.1245], ["N", 0.5, 0.3333, 0.1245], ["N", 0.6667, 0.6667, 0.1245], ["N", 0.8333, 1.0, 0.1245], ["N", 0.6667, 0.1667, 0.1245], ["N", 0.8333, 0.5, 0.1245], ["N", 0.0, 0.8333, 0.1245], ["N", 1.0, 0.3333, 0.1245], ["Ga", 0.1667, 0.6667, 0.1663], ["Ga", 0.3333, 1.0, 0.1663], ["Ga", 0.1667, 0.1667, 0.1663], ["Ga", 0.3333, 0.5, 0.1663], ["Ga", 0.5, 0.8333, 0.1663], ["Ga", 0.5, 0.3333, 0.1663], ["Ga", 0.6667, 0.6667, 0.1663], ["Ga", 0.8333, 1.0, 0.1663], ["Ga", 0.6667, 0.1667, 0.1663], ["Ga", 0.8333, 0.5, 0.1663], ["Ga", 0.0, 0.8333, 0.1663], ["Ga", 1.0, 0.3333, 0.1663], ["N", 0.0, 0.5, 0.18], ["N", 0.1667, 0.8333, 0.18], ["N", 0.0, 0.0, 0.18], ["N", 0.1667, 0.3333, 0.18], ["N", 0.3333, 0.6667, 0.18], ["N", 0.3333, 0.1667, 0.18], ["N", 0.5, 0.5, 0.18], ["N", 0.6667, 0.8333, 0.18], ["N", 0.5, 0.0, 0.18], ["N", 0.6667, 0.3333, 0.18], ["N", 0.8333, 0.6667, 0.18], ["N", 0.8333, 0.1667, 0.18], ["Ga", 0.0, 0.5, 0.2218], ["Ga", 0.1667, 0.8333, 0.2218], ["Ga", 0.0, 0.0, 0.2218], ["Ga", 0.1667, 0.3333, 0.2218], ["Ga", 0.3333, 0.6667, 0.2218], ["Ga", 0.3333, 0.1667, 0.2218], ["Ga", 0.5, 0.5, 0.2218], ["Ga", 0.6667, 0.8333, 0.2218], ["Ga", 0.5, 0.0, 0.2218], ["Ga", 0.6667, 0.3333, 0.2218], ["Ga", 0.8333, 0.6667, 0.2218], ["Ga", 0.8333, 0.1667, 0.2218], ["N", 0.1667, 0.6667, 0.2354], ["N", 0.3333, 1.0, 0.2354], ["N", 0.1667, 0.1667, 0.2354], ["N", 0.3333, 0.5, 0.2354], ["N", 0.5, 0.8333, 0.2354], ["N", 0.5, 0.3333, 0.2354], ["N", 0.6667, 0.6667, 0.2354], ["N", 0.8333, 1.0, 0.2354], ["N", 0.6667, 0.1667, 0.2354], ["N", 0.8333, 0.5, 0.2354], ["N", 0.0, 0.8333, 0.2354], ["N", 1.0, 0.3333, 0.2354], ["H", 0.3333, 1.0, 0.2572], ["H", 0.1667, 0.1667, 0.2572], ["H", 0.3333, 0.5, 0.2572], ["H", 0.5, 0.8333, 0.2572], ["H", 0.6667, 0.6667, 0.2572], ["H", 0.6667, 0.1667, 0.2572], ["H", 0.8333, 0.5, 0.2572], ["H", 0.0, 0.8333, 0.2572], ["H", 1.0, 0.3333, 0.2572], ["O", 0.7539, 0.5805, 0.9092], ["O", 0.4674, 0.9978, 0.8885], ["La", 0.309, 0.3652, 0.6708], ["O", 0.9033, 0.9146, 0.879], ["Nb", 0.2695, 0.2863, 0.8093], ["O", 0.363, 0.4827, 0.8022], ["O", 0.5248, 0.2813, 0.9056], ["O", 0.3042, 0.0725, 0.7376], ["O", 0.1729, 0.1895, 0.7772], ["O", 0.1794, 0.3525, 0.96], ["Nb", 0.42, 0.2654, 0.7338], ["La", 0.905, 0.5295, 0.814], ["O", 0.781, 0.9825, 0.8251], ["O", 0.502, 0.4985, 0.9608], ["La", 0.1501, 0.7245, 0.8649], ["O", 0.6711, 0.2709, 0.8575], ["O", 0.0074, 0.3394, 0.7495], ["Nb", 0.289, 0.8826, 0.7228], ["O", 0.8752, 0.6679, 0.6367], ["La", 0.5485, 0.1996, 0.8099], ["O", 0.542, 0.7989, 0.9124], ["O", 0.3696, 0.3418, 0.8541], ["La", 0.0119, 0.5238, 0.7242], ["O", 0.8751, 0.4623, 0.767], ["O", 0.3001, 0.6743, 0.6385], ["O", 0.6619, 0.3477, 0.6405], ["La", 0.1652, 0.0934, 0.8689], ["O", 0.8639, 0.7405, 0.8033], ["O", 0.0345, 0.4674, 0.8508], ["La", 0.623, 0.5913, 0.7887], ["O", 0.4628, 0.9761, 0.7035], ["La", 0.0798, 0.6722, 0.6594], ["Nb", 0.6186, 0.1832, 0.8924], ["O", 0.1247, 0.2654, 0.8963], ["La", 0.5822, 0.8679, 0.8618], ["O", 0.808, 0.2691, 0.8069], ["O", 0.38, 0.1808, 0.9616], ["O", 0.6595, 0.7013, 0.8454], ["La", 0.7056, 0.4374, 0.9444], ["O", 0.0696, 0.7683, 0.7405], ["Nb", 0.4895, 0.6533, 0.9392], ["O", 0.7379, 0.6318, 0.7447], ["La", 0.7044, 0.5481, 0.6677], ["O", 0.1674, 0.9082, 0.8967], ["O", 0.3309, 0.1757, 0.64], ["La", 0.6447, 0.1965, 0.6772], ["O", 0.7961, 0.799, 0.6953], ["O", 0.1862, 0.8752, 0.6335], ["O", 0.0132, 0.4705, 0.6334], ["La", 0.9575, 0.8063, 0.928], ["O", 0.7696, 0.2871, 0.9181], ["O", 0.9694, 0.9347, 0.7461], ["O", 0.1307, 0.1232, 0.6832], ["Nb", 0.8656, 0.807, 0.844], ["La", 0.8982, 0.2236, 0.8476], ["La", 0.4626, 0.8117, 0.6674], ["O", 0.8241, 0.6566, 0.9638], ["O", 0.9526, 0.4906, 0.9618], ["La", 0.6108, 0.4772, 0.869], ["O", 0.8662, 0.193, 0.9622], ["O", 0.8932, 0.1689, 0.6907], ["O", 0.6587, 0.4468, 0.8193], ["Nb", 0.9869, 0.3288, 0.6631], ["O", 0.4973, 0.5081, 0.6415], ["O", 0.1544, 0.8343, 0.9592], ["La", 0.2582, 0.4726, 0.8676], ["O", 0.7384, 0.2678, 0.7272], ["Nb", 0.812, 0.2629, 0.7616], ["O", 0.1387, 0.4221, 0.6886], ["La", 0.0309, 0.3972, 0.9305], ["O", 0.9641, 0.983, 0.9564], ["O", 0.5811, 0.7942, 0.7804], ["O", 0.6497, 0.7902, 0.9614], ["Nb", 0.1805, 0.0201, 0.6577], ["La", 0.3299, 0.8616, 0.9299], ["O", 0.051, 0.9519, 0.832], ["O", 0.5014, 0.337, 0.7691], ["O", 0.6512, 0.8284, 0.6396], ["La", 0.7544, 0.0106, 0.9352], ["O", 0.3491, 0.6644, 0.9596], ["La", 0.8517, 0.9791, 0.6635], ["O", 0.4273, 0.5186, 0.9082], ["O", 0.6179, 0.1033, 0.7726], ["O", 0.5358, 0.9919, 0.9586], ["O", 0.5146, 0.0069, 0.6415], ["O", 0.1425, 0.7352, 0.8117], ["Nb", 0.6807, 0.9797, 0.7915], ["O", 0.8352, 0.1726, 0.6384], ["O", 0.5247, 0.9523, 0.818], ["O", 0.1195, 0.2534, 0.8329], ["La", 0.3387, 0.7193, 0.7988], ["O", 0.7391, 0.0846, 0.8849], ["O", 0.1803, 0.9097, 0.6882], ["Nb", 0.8902, 0.7624, 0.7258], ["O", 0.2402, 0.7125, 0.703], ["O", 0.8337, 0.0863, 0.7658], ["La", 0.3097, 0.2882, 0.9325], ["O", 0.1874, 0.6205, 0.9042], ["O", 0.0207, 0.9834, 0.6348], ["La", 0.048, 0.1688, 0.7327], ["O", 0.1319, 0.3075, 0.6378], ["O", 0.899, 0.6676, 0.8573], ["O", 0.3487, 0.7019, 0.8485], ["O", 0.3146, 0.1384, 0.8166], ["O", 0.3077, 0.3374, 0.7245], ["O", 0.322, 0.8478, 0.7599], ["La", 0.1142, 0.9192, 0.7847], ["O", 0.8863, 0.4087, 0.68], ["O", 0.5227, 0.3195, 0.6991], ["O", 0.9134, 0.6427, 0.6973]]}, "definitions": "The barrier for holes is the channel's valence edge less the insulator's, and that for electrons is the insulator's conduction edge less the channel's. By our own rule, the glass's valence edge passes over one filled level for every 20 anions, which in oxides usually puts it 0.2 to 0.7 eV under the highest, and with nitrogen can put it further. Its conduction edge passes over up to as many empty levels that are spread over fewer than ten atoms.", "run_times": ["r²SCAN and HSE06 on the channel's crystal (4 atoms): 11 s on 16 vCPUs (Intel Xeon).", "melt, quench and vibrations of the glass with PET-MAD, 6 runs (95 atoms): 1,487 to 1,831 s each on 4 vCPUs (AMD EPYC, Intel Xeon).", "r²SCAN relaxation of the glass in the DFT code, 6 runs (95 atoms): 283 to 873 s each on 16 vCPUs (AMD EPYC, Intel Xeon).", "levels of the glass in the DFT code, once with HSE06 and twice with dielectric-dependent PBE0, 6 runs (95 atoms): 254 to 528 s each on 16 vCPUs (AMD EPYC, Intel Xeon).", "melt and quench of the insulator on the channel with PET-MAD, 10 runs (278 atoms): 680 to 1,361 s each on 16 vCPUs (AMD EPYC, Intel Xeon).", "r²SCAN relaxation of the stack in the DFT code, 10 runs (368 atoms): 489 to 1,665 s each on 16 vCPUs (Intel Xeon)."]}